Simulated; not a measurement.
{"formula": "Cs2TcClF5", "space_group": "I4mm", "property": "band gap", "method": {"name": "HSE06, without phonons or spin–orbit coupling", "program": "dft", "known_error": "In our one test on a magnet of a 4d or 5d metal HSE06's gap was about 2 eV wider than the measured one, and in 44 magnetic insulators of 3d metals it missed by 0.7 eV on average."}, "notes": ["Whether the gap is direct is judged in the zone of the magnetic cell, which is twice as large as the crystal's primitive cell and folds its bands.", "Excitations within a partly filled d shell can absorb light far below this gap.", "The remaining notes are on the crystal's structure and ground state.", "r²SCAN can choose the wrong magnetic order, or give one to a crystal that really has none."], "values": {"band_gap_eV": 4.22, "gap_type": "indirect, but nearly direct", "least_direct_gap_eV": 4.24}, "structure": {"cell": {"a": 6.862, "c": 8.594}, "sites": [["Cs", "4b", 0, 0.5, 0], ["Tc", "2a", 0, 0, 0.2448], ["Cl", "2a", 0, 0, 0.9697], ["F", "2a", 0, 0, 0.4697], ["F", "8c", 0.2005, 0.2005, 0.2476]], "relaxed_in": "r²SCAN", "starting_structure": "a calculated one from the Alexandria database"}, "ground_state": {"method": "r²SCAN", "program": "dft", "energy_above_hull_meV_per_atom": 27, "band_gap_eV": 2.71, "magnetic_order": "antiferromagnetic"}, "run_times": {"this_property": ["HSE06 single point with band energies (18 atoms, 3×3×3 k-mesh, bands at 5 k-points, spin-polarised): 34 s on 16 vCPUs (Intel Xeon)."]}}